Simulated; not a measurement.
{"formula": "Y2Cu3Si", "space_group": "Pmm2", "property": "plasma frequency and Fermi velocity", "method": {"name": "r²SCAN", "program": "The DFT code and BoltzTraP2 26.3.1", "known_error": "In our tests on 28 metals, its plasma frequencies missed the measured ones by 13% in the median and were mostly too high, most of all in the magnets Fe and FeSn, at 1.7 and 2.6 times the measured."}, "notes": ["BoltzTraP2 interpolated the bands from 760 irreducible k-points. The sums over the Fermi surface are at 300 K, without spin–orbit coupling. The plasma frequency is Drude's, unscreened. All electrons are taken to have one mean free path λ, which isn't calculated. Correlations that make electrons heavier are left out."], "values": {"plasma_frequency_eV": 4.77, "rms_fermi_velocity_1e5_m_per_s": 5.26, "resistivity_times_mean_free_path_1e-16_ohm_m2": 12.0, "lowest_plasma_frequency_eV": 4.03, "highest_plasma_frequency_eV": 5.67, "resistivity_times_mean_free_path_along_best_axis_1e-16_ohm_m2": 8.59, "resistivity_times_mean_free_path_along_worst_axis_1e-16_ohm_m2": 14.9}, "structure": {"cell": {"a": 3.674, "b": 4.103, "c": 7.313}, "sites": [["Y", "1a", 0, 0, 0], ["Y", "1b", 0, 0.5, 0.4968], ["Cu", "1c", 0.5, 0, 0.3355], ["Cu", "1c", 0.5, 0, 0.6717], ["Cu", "1d", 0.5, 0.5, 0.1556], ["Si", "1d", 0.5, 0.5, 0.8283]], "relaxed_in": "r²SCAN", "starting_structure": "a calculated one from the Materials Project"}, "ground_state": {"method": "r²SCAN", "program": "dft", "energy_above_hull_meV_per_atom": 47, "magnetic_order": "none"}, "notes_on_the_results": {"notes": ["The plasma frequency is 5.67 eV along a, 4.45 along c and 4.03 along b, with a root mean square of 4.77. On their own k-mesh, these sums have 0.58 states per eV and atom at the Fermi level.", "The resistivity times λ is 8.59 × 10⁻¹⁶ Ω m² along a, 14.8 along b and 14.9 along c, with a harmonic mean of 12.0."]}, "run_times": {"this_property": ["r²SCAN single point with band energies, 5 runs (6 atoms, 392 k-points): from 19 s to 38 s (both of those: bands at 320 k-points) on 4 vCPUs, summing to 2.3 min.", "BoltzTraP2, band interpolation and Boltzmann transport, 3 runs (6 atoms, 6 bands): from 6 s (132 irreducible k-points) to 9 s (760 irreducible k-points) on 4 vCPUs (Intel Xeon), summing to 22 s.", "Together these used 11 vCPU-minutes."]}}